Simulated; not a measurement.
{"formula": "Zr2SiAsSe2", "space_group": "P-4m2", "property": "optical response and colour of a metal", "method": {"name": "r²SCAN+rVV10", "program": "dft", "known_error": "In our tests on 21 metals, its reflectance near 633 nm missed the measured one by 4 percentage points in the median, but by 19 to 28 in copper, TiN and AuAl₂, and in an earlier test by 38 in VN."}, "notes": ["The spectrum is that of independent particles, without local fields or spin–orbit coupling. The free electrons' damping isn't calculated, but taken as 0.1 eV. The transitions between bands are smeared by 0.1 eV, and their lifetimes, which would smooth peaks and dips, are left out.", "A reflectance is a flat surface's at normal incidence, and the colour is that of its mirror reflection in daylight. They and ε are means over polarisations. The film is free-standing and has that mean ε, and the sunlight is AM1.5G. The sphere is far smaller than the wavelength, and a value for a range is a mean over photon energy. The dip is the lowest clear local minimum from 390 to 750 nm, and its place is only rough.", "The lowest plasmon is taken as the first energy at which ε₁ rises through zero with an ε₂ under 2, or under 5 if that zero is sharp. The strongest peak of energy loss can lie far higher. Over 8 eV ε₁ often grazes zero, so the plasmon can be many eV wide, and another zero could have counted. Its energy hasn't been tested against measurement."], "caution": "The crystal's structure or ground state is in some doubt; see the notes after the results.", "structure": {"cell": {"a": 3.703, "c": 8.283}, "sites": [["Zr", "2g", 0, 0.5, 0.2538], ["Si", "1a", 0, 0, 0], ["As", "1b", 0.5, 0.5, 0], ["Se", "2g", 0, 0.5, 0.6235]], "relaxed_in": "r²SCAN+rVV10", "starting_structure": "a calculated one, made by putting other elements into a structure from the Materials Project or the Crystallography Open Database and relaxing it with the learned potential PET-OMat"}, "values": {"unscreened_plasma_energy_of_free_electrons_eV": 4.0, "least_unscreened_plasma_energy_over_polarisations_eV": 1.64, "polarisation_of_plasmon_and_onset": "across c", "lowest_plasmon_eV": 19.37, "interband_onset_eV": null, "reflectance_percent": {"450 nm": 45, "550 nm": 44, "633 nm": 43, "650 nm": 44}, "permittivity_at_633_nm": {"ε1": 7.8, "ε2": 13}, "dip_in_reflectance": {"wavelength_nm": 600, "reflectance_percent": 41}, "interband_ε2": {"0.5 eV": 25, "0.75 eV": 12, "1 eV": 12, "1.25 eV": 13, "1.5 eV": 12, "2 eV": 12, "3 eV": 16, "5 eV": 14}, "colour_CIELAB": {"L*": 71, "a*": 0, "b*": -2, "C*": 2}, "sunlight_absorbed_by_an_opaque_piece_percent": 53, "daylight_through_a_10_nm_film_percent": 30, "width_of_hyperbolic_range_eV": 0.07, "absorption_of_a_small_sphere_in_water_um2_per_um3": {"400 to 700 nm": 11, "700 to 1350 nm": 6.2}, "mean_interband_ε2_from_800_to_2500_nm": 13}, "ground_state": {"method": "r²SCAN+rVV10", "program": "dft", "energy_above_hull_meV_per_atom": 41, "magnetic_order": "none"}, "notes_on_the_results": {"notes": ["The free electrons' plasma energy is 4.00 eV (4.8 across c and 1.6 along c). The plasmon is given for light polarised across c, where the crystal conducts best. That polarisation's ε₁ first rises through zero at 1.22 eV, but with an ε₂ of 15 that is too damped to count as a plasmon. The lowest zero that is sharp, or has little loss, is the plasmon at 19.37 eV.", "Up to 8 eV, the mean ε₂ of the transitions between bands has a local peak of 17 at 2.9 eV. For light polarised across c, the ε₂ of the transitions between bands is already over 1 at 0.3 eV, the lowest energy that is looked at, so no onset is given. A clear window, in which it stays under 1 just above the plasmon, is looked for only where the plasmon lies under 5 eV.", "At 633 nm, depending on the polarisation, it reflects 43% across c and 41% along c, a contrast of 2 points.", "The absorption of a small sphere of it in water has no strong, clear peak between 0.5 and 5 eV, but rises to 35 μm² per μm³ by 5 eV. The sphere's plasmon needs ε₁ near −3.5 and a small ε₂.", "From 0.77 eV to 0.84 eV the crystal is hyperbolic: ε₁ is negative for one polarisation and positive for another, and in both larger in size than ε₂. The loss matters least at 0.82 eV, where ε is −18 + 16i across c and 13 + 12i along c. Its lower end is set by the positive ε₁, and just beyond it ε is 13 + 13i along c. Its upper end is set by the negative ε₁, and just beyond it ε is −15 + 15i across c.", "The remaining notes are on the crystal's structure and ground state.", "The crystal's relaxation moved far from the starting structure.", "The crystal's strongest bonds, judged by their lengths, formed layers before its relaxation, and now form a three-dimensional network."]}, "run_times": {"this_property": ["r²SCAN+rVV10 single point with independent-particle optics (6 atoms, 576 k-points, 83 bands, k·p interpolation between the k-points): 45 s on 4 vCPUs (AMD EPYC)."]}}